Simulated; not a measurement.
{"formula": "Cs2Sn2Ge2O7", "space_group": "P-3m1", "property": "relaxed structure and formation energy", "method": {"name": "r²SCAN", "program": "dft", "known_error": "On oxides and halides in our tests, it missed measured formation enthalpies by 0.07 eV per atom and volumes by 1% on average. Its competing phases and elements may have used any of our builds. Put on one zero, their energies agreed within 0.13 meV per atom in nine of ten, but about one magnetic run in fifty ended in another state."}, "notes": ["A learned potential took the relaxation's first steps, and DFT finished it. No distortion of lower symmetry was looked for, except any that an order of spins or orbitals brings, so the crystal may be unstable against one.", "The values with spin–orbit coupling rest on a further run, with no atom moved. All the others leave it out.", "The hull is built from a list of measured and predicted phases of these elements, in the same method. Most of those were relaxed by a learned potential and then loosely by DFT, which in a few left the potential's cell as it was.", "A label such as O1 counts that element's sites, in the structure's order.", "The formation energy is relative to bcc Cs, grey Sn, diamond Ge and O₂ molecules.", "Our list of phases has no other structure of this formula, so none was compared.", "The gap in r²SCAN is typically 20 to 30% too narrow, by our tests."], "values": {"formation_energy_eV_per_atom": -1.81, "energy_above_hull_meV_per_atom": 0, "cohesive_energy_eV_per_atom": 4.54, "band_gap_eV": 3.17, "gap_is_direct": false, "least_direct_gap_eV": 3.52, "density_g_per_cm3": 4.97, "volume_Å3_per_atom": 19.54, "magnetic_order": "none", "formation_energy_with_spin_orbit_eV_per_atom": -1.807, "band_gap_with_spin_orbit_eV": 3.16, "least_direct_gap_with_spin_orbit_eV": 3.51, "dimensions_of_bonding": 3, "is_polar": false, "nearest_neighbours_Å": {"Ge–O": 1.75, "Sn–O": 2.1, "Cs–O": 3.14}, "neighbours": {"Cs": "9 O (6 at 3.14 and 3 at 3.34 Å)", "Sn": "3 O at 2.10 Å [SnO₃ trigonal pyramid]", "Ge": "4 O at 1.75 Å [GeO₄ tetrahedron]", "O1": "2 Ge at 1.75 Å (180° apart)", "O2": "1 Ge at 1.75 Å, 1 Sn at 2.10 Å (Ge–O–Sn 125°) and 3 Cs (2 at 3.14 and 1 at 3.34 Å)"}, "shortest_distances_of_other_pairs_Å": {"Sn–Ge": 3.42, "Ge–Ge": 3.5, "Cs–Cs": 3.75, "Cs–Ge": 3.78, "Sn–Sn": 3.99}, "lowest_mixture_of_other_formulas": [{"formula": "Cs2SnGe3O9", "space_group": "P6_3/m", "share_of_atoms": 0.769, "formation_energy_eV_per_atom": -1.936, "structure_is_from": "the Materials Project"}, {"formula": "Cs2Sn2O3", "space_group": "Pnma", "share_of_atoms": 0.179, "formation_energy_eV_per_atom": -1.578, "structure_is_from": "the Materials Project"}, {"formula": "Sn", "share_of_atoms": 0.051}], "energy_above_that_mixture_meV_per_atom": -38}, "structure": {"cell": {"a": 5.809, "c": 8.692}, "sites": [["Cs", "2d", "1/3", "2/3", 0.4029], ["Sn", "2d", "1/3", "2/3", 0.8761], ["Ge", "2c", 0, 0, 0.2014], ["O", "1a", 0, 0, 0], ["O", "6i", 0.1649, 0.8351, 0.7335]], "relaxed_in": "r²SCAN", "before_relaxation": {"source": "a guess, made by putting other elements into another crystal's structure, and relaxing or resizing it with learned potentials", "space_group": "P-3m1", "cell": {"a": 5.809, "c": 8.69}, "sites": [["Cs", "2d", "1/3", "2/3", 0.3988], ["Sn", "2d", "1/3", "2/3", 0.8772], ["Ge", "2c", 0, 0, 0.2014], ["O", "1a", 0, 0, 0], ["O", "6i", 0.165, 0.835, 0.7335]]}}, "notes_on_the_results": {"notes": ["Through its 3 O, Sn shares corners with 3 Ge. Through its 4 O, Ge shares corners with 3 Sn and 1 Ge (Ge–O–Ge 180°). That count leaves out Cs.", "The relaxed crystal is itself among the listed phases, one built by analogy with a form of K₂Sn₂Ge₂O₇.", "No moments survive from a start with parallel spins.", "The band gap is indirect, from a point near k = (0.14, 0.06, 0) to K. The least direct gap lies at a point near k = (0.31, 0.31, 0). Here k is in the reciprocal axes of the conventional cell."]}, "run_times": {"relaxation_and_ground_state": ["The learned potential PET-MAD, first guess at the structure, which DFT may not use (13 atoms): 12 s on 4 vCPUs (Intel Xeon).", "r²SCAN single point, 3 runs (13 atoms): from 6 s (36 k-points) to 13 s (48 k-points, spin-polarised) on 4 vCPUs, summing to 29 s.", "r²SCAN relaxation (13 atoms, 48 k-points, 5 steps): 11 s on 4 vCPUs (AMD EPYC).", "r²SCAN single point with band energies, 3 runs (13 atoms, 48 k-points): from 12 s (bands at 21 k-points) to 34 s (bands at 48 k-points) on 4 vCPUs (Intel Xeon), summing to 74 s.", "r²SCAN+SOC single point with band energies (13 atoms, 36 k-points, bands at 12 k-points): 6 s on 16 vCPUs (AMD EPYC).", "Together these used 10 vCPU-minutes."]}}